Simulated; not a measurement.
{"material": "Co(0001) on Pb-ended PbTiO₃(100) (tetragonal perovskite structure)", "family": "metal films on oxides and halides", "design": {"metal": "Co(0001)", "substrate": "PbTiO3(100):Pb"}, "interface": "Co(0001) on Pb-ended PbTiO₃(100) (tetragonal perovskite structure)", "metal_structure": "hcp", "model": "A clean film on a clean face, at 0 K. It is strained to a common cell with at least six of its atoms to a layer, and never to a smaller one or a multiple of that, even where the two lattices match, so it usually meets the face at many different sites. The work of adhesion is the work to part them, or twice the metal's surface energy if that is less. The contact angle follows from it by the Young–Dupré equation.", "method": "r²SCAN+rVV10 with PAW at 450 eV, in the DFT code. The learned potential PET-MAD searched for the face's reconstruction and the film's placing, and DFT relaxed the lowest that it found, with the ceramic's lower half held and the film's outer layers rigid. There is no dipole correction. Each material's crystal and surface energy, and an insulator's band edges, were calculated once beforehand, and aren't among this design's timed runs.", "check_against_measurements": {"summary": "The work of adhesion was compared with published wetting, mostly read at second hand (Harding 1970, Ogino 1973, Li 1992, Gladkikh 2015, and others). Nearly all is of liquid drops, whose works were divided by 0.78, the median ratio of the liquids' measured tensions to the calculated surface energies. On 46 pairs, changes were 0.73 J/m² off, against 0.84 for predicting none, but changes of substrate alone were no better than predicting none, and Fe, Co and Ni on silica came out about 1 J/m² too low. So the least change is supported only for a change of metal. A single contact angle, fitted to all pairs, does better, at 0.60. Pairs that reacted in the laboratory were left out, though some are allowed here, such as Ti on MgO. The angle was not scored, and the height and the barrier are unchecked. Three pairs that were found later, on Y₂O₃ and BaTiO₃, were missed by 0.4 to 0.6 J/m², and leave those figures nearly as they are. Only 16 of the listed crystals were compared, so the rest are unchecked, as are films of Sb, Bi and compounds.", "properties": {"work of adhesion": {"bar": "missed, with an error in a change of 0.73 J/m² where at most 0.45 was allowed, and 73% of signs right where 80% were needed", "least_change_taken_as_resolved": "0.8 J/m²"}}, "failed": {"a work of adhesion's change between two substrates": "an error in a change of 0.68 J/m², against a bar of 0.45 and 0.60 for predicting no change"}}, "warnings": ["This face's ending names its highest atoms, or an ionic crystal's highest cation, which needn't make up its whole outer plane.", "The pair was screened for reactions by a potential with no spin, which can miss this metal's.", "There is no Hubbard U, and no spin unless the metal is a magnet, so electrons that pass to the oxide's cations are poorly described.", "There is no spin–orbit coupling, which weakens the bonds of metallic bismuth, and lowers the conduction edge of a compound of lead or bismuth."], "work_of_adhesion_J_per_m2": 1.04, "work_to_part_J_per_m2": 1.04, "work_to_part_before_sides_relax_J_per_m2": 1.55, "work_to_part_by_PET_MAD_J_per_m2": 1.08, "given_back_as_sides_relax_J_per_m2": {"film": 0.35, "ceramic": 0.16}, "contact_angle_degrees": 126, "metal_surface_energy_J_per_m2": 2.55, "ceramic_surface_energy_mean_of_both_faces_J_per_m2": 1.07, "first_layer_above_highest_ceramic_atom_angstrom": 2.3, "first_layer_to_nearest_ceramic_atom": {"Co–Ti": {"least_angstrom": 3.94, "mean_angstrom": 4.56, "film_atoms": 6, "film_atoms_near_the_least": 2, "near_means_within_angstrom": 0.35}, "Co–O": {"least_angstrom": 2.06, "mean_angstrom": 2.91, "film_atoms": 6, "film_atoms_near_the_least": 2, "near_means_within_angstrom": 0.35}, "Co–Pb": {"least_angstrom": 2.64, "mean_angstrom": 2.96, "film_atoms": 6, "film_atoms_near_the_least": 3, "near_means_within_angstrom": 0.35}}, "in_the_top_angstrom_of_a_cell_of_the_bare_face": "1 Pb and 1 O", "area_angstrom2": 32.7, "film_principal_strains": [0.048, -0.0126], "angle_as_laid_between_film_shortest_in_plane_bond_and_face_shortest_repeat_degrees": 0.0, "k_mesh": [6, 3, 1], "electron_barrier_with_HSE06_edges_eV": 1.02, "ceramic_HSE06_gap_on_its_mesh_eV": 2.93, "barrier_range_over_the_middle_atoms_eV": 0.14, "barrier_definition": "The bulk's HSE06 conduction edge, lined up on the electrostatic potential at the slab's middle atoms, less the slab's r²SCAN+rVV10 Fermi level. The range is the span of those atoms' line-ups. That span is between single sites of a thin, relaxed slab, and isn't the mean's error. In 173 test designs the innermost atoms alone moved the mean by at most about 0.25 eV.", "bulk_HSE06_and_r2SCAN_edges_seconds_on_16_CPUs": 9, "crystals": ["PbTiO₃ is indexed in P4mm, with a = 3.874 Å, c = 4.215 Å, as DFT relaxed it. It started from the Crystallography Open Database's entry 2107521, which PET-MAD relaxed first."], "structure_relaxed_by_PET_MAD": {"cell_angstrom": [[0.0, 4.215, 0.0], [-7.749, 0.0, 0.0], [0.0, 0.0, 28.749]], "elements": ["Ti", "Ti", "O", "O", "O", "O", "Pb", "Pb", "O", "O", "Ti", "Ti", "O", "O", "O", "O", "Pb", "Pb", "O", "O", "Ti", "Ti", "O", "O", "O", "O", "Pb", "Pb", "O", "O", "Co", "Co", "Co", "Co", "Co", "Co", "Co", "Co", "Co", "Co", "Co", "Co", "Co", "Co", "Co", "Co", "Co", "Co", "Co", "Co", "Co", "Co", "Co", "Co"], "positions_angstrom": [[-1.937, 1.942, 5.698], [-5.812, 1.942, 5.698], [-1.938, 3.693, 5.649], [-5.812, 3.693, 5.649], [-3.875, 1.622, 5.5], [-0.0, 1.622, 5.5], [-3.874, 4.158, 7.38], [0.0, 4.158, 7.38], [-1.938, 1.634, 7.504], [-5.812, 1.634, 7.504], [-1.937, 1.966, 9.474], [-5.812, 1.966, 9.474], [-1.937, 3.73, 9.474], [-5.812, 3.73, 9.474], [-3.874, 1.606, 9.474], [0.0, 1.606, 9.474], [-3.873, 0.027, 11.355], [0.003, 0.03, 11.352], [-1.98, 1.609, 11.395], [-5.771, 1.608, 11.394], [-1.928, 1.951, 13.4], [-5.812, 1.951, 13.4], [-1.935, 3.744, 13.363], [-5.815, 3.744, 13.361], [-3.872, 1.633, 13.447], [-7.748, 1.617, 13.23], [-3.863, -0.069, 15.228], [0.008, -0.115, 15.056], [-1.742, 1.675, 15.3], [-6.008, 1.679, 15.296], [-9.19, 5.889, 17.192], [-7.741, 8.044, 17.557], [-11.615, 5.904, 17.534], [-10.306, 7.995, 17.542], [-14.045, 5.89, 17.193], [-12.923, 7.996, 17.538], [-10.26, 6.528, 19.334], [-9.037, 8.675, 19.348], [-12.972, 6.53, 19.332], [-11.617, 8.619, 19.373], [-7.743, 6.477, 19.252], [-14.191, 8.674, 19.348], [-9.031, 5.861, 21.245], [-7.74, 7.969, 21.245], [-11.614, 5.861, 21.245], [-10.323, 7.969, 21.245], [-14.197, 5.861, 21.245], [-12.906, 7.969, 21.245], [-10.323, 6.564, 23.249], [-9.032, 8.671, 23.249], [-12.906, 6.564, 23.249], [-11.614, 8.671, 23.249], [-7.74, 6.564, 23.249], [-14.197, 8.671, 23.249]]}, "structure_relaxed_by_DFT": {"cell_angstrom": [[0.0, 4.215, 0.0], [-7.749, 0.0, 0.0], [0.0, 0.0, 28.749]], "elements": ["Ti", "Ti", "O", "O", "O", "O", "Pb", "Pb", "O", "O", "Ti", "Ti", "O", "O", "O", "O", "Pb", "Pb", "O", "O", "Ti", "Ti", "O", "O", "O", "O", "Pb", "Pb", "O", "O", "Co", "Co", "Co", "Co", "Co", "Co", "Co", "Co", "Co", "Co", "Co", "Co", "Co", "Co", "Co", "Co", "Co", "Co", "Co", "Co", "Co", "Co", "Co", "Co"], "positions_angstrom": [[-1.937, 1.942, 5.698], [-5.812, 1.942, 5.698], [-1.938, 3.693, 5.649], [-5.812, 3.693, 5.649], [-3.875, 1.622, 5.5], [-0.0, 1.622, 5.5], [-3.874, 4.158, 7.38], [0.0, 4.158, 7.38], [-1.938, 1.634, 7.504], [-5.812, 1.634, 7.504], [-1.937, 1.966, 9.474], [-5.812, 1.966, 9.474], [-1.937, 3.73, 9.474], [-5.812, 3.73, 9.474], [-3.874, 1.606, 9.474], [0.0, 1.606, 9.474], [-3.874, 0.015, 11.349], [0.0, 0.024, 11.344], [-1.957, 1.607, 11.388], [-5.791, 1.607, 11.388], [-1.932, 1.959, 13.362], [-5.816, 1.96, 13.361], [-1.96, 3.741, 13.348], [-5.788, 3.742, 13.347], [-3.874, 1.615, 13.37], [-7.748, 1.633, 13.257], [-3.874, 0.032, 15.174], [0.001, -0.034, 15.105], [-1.846, 1.598, 15.267], [-5.9, 1.598, 15.266], [-9.118, 5.983, 17.263], [-7.739, 8.012, 17.719], [-11.613, 5.952, 17.707], [-10.318, 8.052, 17.742], [-14.11, 5.983, 17.261], [-12.908, 8.052, 17.742], [-10.264, 6.451, 19.533], [-9.026, 8.599, 19.588], [-12.961, 6.45, 19.533], [-11.613, 8.583, 19.631], [-7.738, 6.423, 19.442], [-14.199, 8.599, 19.588], [-9.03, 5.896, 21.571], [-7.738, 8.003, 21.571], [-11.612, 5.896, 21.571], [-10.321, 8.003, 21.571], [-14.195, 5.896, 21.571], [-12.904, 8.003, 21.571], [-10.321, 6.598, 23.574], [-9.03, 8.706, 23.574], [-12.904, 6.598, 23.574], [-11.612, 8.706, 23.574], [-7.738, 6.598, 23.574], [-14.195, 8.706, 23.574]]}, "run_times": ["search of a film's placings with PET-MAD (54 atoms): 46 s on 16 vCPUs (AMD EPYC).", "r²SCAN+rVV10 relaxation of a slab, 5 runs (24 to 54 atoms): 46 to 1,296 s each on 16 vCPUs (AMD EPYC, Intel Xeon).", "r²SCAN+rVV10 levels of a slab (54 atoms): 95 s on 16 vCPUs (AMD EPYC)."]}